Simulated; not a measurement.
{"formula": "TlZnBr3", "space_group": "P1", "property": "effective masses", "method": {"name": "r²SCAN+rVV10 without spin–orbit coupling or phonons, as the bare bands' conductivity masses, averaged over each edge's carriers at 300 K", "program": "The DFT code and BoltzTraP2 26.3.1"}, "notes": ["A carrier's mass is the harmonic mean over directions.", "The distance to the next band is the least at one k-point, among the states within 0.1 eV of the edge.", "Spin–orbit coupling on its heavy atoms can change the masses markedly.", "Coordinates of k are in the reciprocal axes of the conventional cell.", "The remaining notes are on the crystal's structure and ground state.", "Without spin–orbit coupling, the gap in r²SCAN+rVV10 of a halide of Tl or Pb is typically about 10% too narrow.", "With spin–orbit coupling a gap in r²SCAN+rVV10 is usually too narrow, so it needn't be nearer the real one than the gap without."], "caution": "Some of these results are doubtful; see the notes after them.", "values": {"electron_mass_mₑ": 0.63, "electron_masses_by_direction_mₑ": {"at 14° from a": 0.43, "at 18° from [01−1]": 0.62, "at 10° from [011]": 1.2}, "electron_density_of_states_mass_mₑ": 1.0, "effective_density_of_conduction_states_at_300_K_per_cm3": 2.6e+19, "conduction_bottom_at": "near k = (0.37, 0.02, 0.51)", "distance_to_the_next_conduction_band_eV": 0.06, "hole_mass_mₑ": 3.0, "hole_masses_by_direction_mₑ": {"at 18° from [1−10]": 1.7, "at 15° from [111]": 3.8, "at 29° from the normal to the ac plane": 7.3}, "hole_density_of_states_mass_mₑ": 5.1, "effective_density_of_valence_states_at_300_K_per_cm3": 2.9e+20, "valence_top_at": "zone-boundary point k = (0.5, 0, 0.5)", "distance_to_the_next_valence_band_eV": 0.06}, "structure": {"cell": {"a": 6.642, "b": 6.291, "c": 8.813, "alpha": 57.31, "beta": 87.46, "gamma": 86.52}, "sites": [["Tl", "1a", 0, 0, 0], ["Tl", "1a", 0.5133, 0.4342, 0.432], ["Zn", "1a", 0.4499, 0.5025, 0.8715], ["Zn", "1a", 0.955, 0.7361, 0.5703], ["Br", "1a", 0.3008, 0.8392, 0.5853], ["Br", "1a", 0.2565, 0.4487, 0.1191], ["Br", "1a", 0.4865, 0.1151, 0.8822], ["Br", "1a", 0.7674, 1.053, 0.3228], ["Br", "1a", 0.7956, 0.632, 0.8569], ["Br", "1a", 0.9965, 0.3688, 0.5544]], "relaxed_in": "r²SCAN+rVV10", "starting_structure": "a calculated one from the Open Quantum Materials Database"}, "ground_state": {"method": "r²SCAN+rVV10", "program": "dft", "energy_above_hull_meV_per_atom": 15, "magnetic_order": "none"}, "notes_on_the_results": {"notes": ["The remaining notes are on the crystal's structure and ground state.", "The crystal's relaxation moved far from the starting structure."], "on_the_method": {"known_error": "We have no test on bands as narrow as its holes', whose masses depend strongly on the functional, and whose real carriers often hop as small polarons."}}, "run_times": {"this_property": ["r²SCAN+rVV10 single point with band energies, 5 runs (10 atoms, 36 k-points): from 12 s (bands at 92 k-points) to 23 s (bands at 320 k-points) on 16 vCPUs, summing to 90 s.", "r²SCAN+rVV10 single point with band energies (10 atoms, 36 k-points, bands at 2 k-points): 9 s on 4 vCPUs (AMD EPYC).", "BoltzTraP2, band interpolation and Boltzmann transport (10 atoms, 6 bands, 614 irreducible k-points): 8 s on 4 vCPUs (AMD EPYC).", "Together these used 25 vCPU-minutes."]}}